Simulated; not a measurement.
{"formula": "C8H8HgN4S2", "space_group": "Fdd2", "property": "spin–orbit splittings at the band edges", "method": {"name": "r²SCAN with spin–orbit coupling", "program": "dft", "known_error": "In our tests on 11 semiconductors with no atom heavier than tellurium, r²SCAN's split-off energies were typically 5% under the measured ones (in Carrier and Wei, arXiv:cond-mat/0403409), while its gaps are usually too narrow, and its spin splittings have had only one test against measurement (Sakano et al., arXiv:1205.3005)."}, "notes": ["The bands, and so the gap, were made self-consistent with spin–orbit coupling, with no atom moved.", "Coordinates of k are in the reciprocal axes of the conventional cell.", "The remaining notes are on the crystal's structure and ground state.", "The gap in r²SCAN+rVV10 is typically 20 to 30% too narrow, by our tests."], "structure": {"cell": {"a": 12.653, "b": 21.055, "c": 8.245}, "sites": [["Hg", "8a", 0, 0, -0.0009], ["C", "16b", 0.0394, 0.0492, 0.5753], ["C", "16b", 0.041, 0.048, 0.4061], ["C", "16b", 0.049, 0.1738, 0.132], ["C", "16b", 0.0802, 0.1049, 0.6666], ["N", "8a", 0, 0, 0.3223], ["N", "8a", 0, 0, 0.6584], ["N", "16b", 0.0368, 0.128, 0.0544], ["H", "16b", 0.0198, 0.1229, 0.7491], ["H", "16b", 0.0752, 0.0868, 0.338], ["H", "16b", 0.1039, 0.1427, 0.5842], ["H", "16b", 0.1022, 0.341, 0.9913], ["S", "16b", 0.058, 0.2381, 0.2468]], "relaxed_in": "r²SCAN+rVV10", "starting_structure": "a measured one from the Crystallography Open Database"}, "values": {"r²SCAN_gap_without_the_coupling_eV": 2.85, "r²SCAN_gap_with_the_coupling_eV": 2.83, "valence_top_at": "near k = (1, 0.94, 0.02)", "conduction_bottom_at": "near k = (0.5, 0, 0)", "valence_spin_splitting_meV": 0, "conduction_spin_splitting_meV": 0}, "ground_state": {"method": "r²SCAN+rVV10", "program": "dft", "energy_above_hull_meV_per_atom": 250, "magnetic_order": "none"}, "notes_on_the_results": {"notes": ["Without the coupling, neither edge is a threefold level that lies clear of the other bands, so no split-off energy is given.", "Spins at the valence edge: the band's two branches lie within 1 meV of each other. The edge lies 0.025 Å⁻¹ from the zone-boundary point k = (1, 1, 0), where time reversal makes them meet, and 1.1 meV higher than the band there. That is more than the splitting, so the edge has been moved by something else, and no linear coefficient describes it.", "Spins at the conduction edge: the band's two branches lie within 1 meV of each other. The edge is a valley away from the k-points at which time reversal makes them meet, so it has no linear coefficient."]}, "run_times": {"this_property": ["r²SCAN single point (46 atoms, 3×3×3 k-mesh): 30 s on 4 vCPUs (Intel Xeon).", "r²SCAN single point (46 atoms, 75 k-points): 11 s on 16 vCPUs (AMD EPYC).", "r²SCAN single point with band energies, 2 runs (46 atoms, 3×3×3 k-mesh): 9 s (bands at 18 k-points) and 12 s (bands at 29 k-points) on 16 vCPUs (AMD EPYC).", "r²SCAN+SOC single point with band energies (46 atoms, 3×3×3 k-mesh, with a search for the band edges over many further k-points): 77 s on 16 vCPUs (AMD EPYC).", "Together these used 31 vCPU-minutes."]}}